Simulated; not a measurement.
{"formula": "Al4B6O15", "space_group": "R3", "property": "point defect", "of": {"defect": "interstitial O"}, "method": {"name": "HSE06 supercell at one k-point, with the atoms held where r²SCAN left them after a search in PBEsol, and corrected for its size", "program": "VASP 6.6.1, with our DFT code for the band gap and the permittivities, and pydefect 0.10.1 for the correction", "known_error": "This sort of defect wasn't checked systematically, but donors' levels deeper than 0.1 eV were 0.3 eV from measured ones on average, and anion vacancies' 0.5 eV."}, "notes": ["Charges from +2 to −2 were calculated, in a supercell of 100 atoms whose images lie 10.9 Å apart. There, at one mean-value k-point, away from Γ, VASP relaxed 17 defect structures with PBEsol, and then, with r²SCAN, the best at each charge that the defect held. A relaxation stops, often at its first step in the second functional, once it is predicted to gain under 4 meV more in the first or 8 meV in the second, and that gain is counted. One that runs out of steps may have up to 50 meV left. The size correction (after Kumagai and Oba) uses a static permittivity of 5.2 to 6.0 by axis.", "Each charge's spin was chosen at a k-point that splits degenerate levels, and in PBEsol unless another came close there, so a higher one may be the true one. Only its likeliest places were calculated, so a lower one may have been missed. Only the nearest neighbours are listed, so longer bonds may be left out.", "The remaining notes are on the crystal's structure and ground state.", "The gap in r²SCAN is typically 20 to 30% too narrow, by our tests."], "caution": "Some of these results are doubtful; see the notes after them.", "structure": {"cell": {"a": 11.44, "c": 6.48}, "sites": [["Al", "3a", 0, 0, 0], ["Al", "9b", 0.0243, 0.7675, 0.0578], ["B", "9b", 0.185, 0.0422, 0.3136], ["B", "9b", 0.1968, 0.1356, 0.6579], ["O", "9b", 0.0578, 0.155, 0.1805], ["O", "9b", 0.0702, 0.6844, 0.2594], ["O", "9b", 0.1549, 0.1176, 0.8594], ["O", "9b", 0.1622, 0.0274, 0.5254], ["O", "9b", 0.1748, 0.7979, 0.8999]], "relaxed_in": "r²SCAN", "starting_structure": "a calculated one from the Materials Project"}, "values": {"host_band_gap_eV": 7.76, "stable_charges": [1, 0, -1, -2], "transition_levels": [{"charges": "+1/0", "above_valence_band_eV": 0.26, "below_conduction_band_eV": 7.5}, {"charges": "0/-1", "above_valence_band_eV": 2.69, "below_conduction_band_eV": 5.07}, {"charges": "-1/-2", "above_valence_band_eV": 3.4, "below_conduction_band_eV": 4.36}]}, "ground_state": {"method": "r²SCAN", "program": "our DFT code", "energy_above_hull_meV_per_atom": 0, "magnetic_order": "none"}, "notes_on_the_results": {"notes": ["VASP then ran HSE06 on four of the defect's structures and on the perfect cell, with the atoms held. Those are the states that were stable in r²SCAN or might become so, and the hybrid hasn't tested any other charge. The valence-band top is the perfect cell's highest level, moved by r²SCAN's step from its k-point to the true top, and the gap of 7.8 eV is HSE06's by our DFT code.", "As the Fermi level rises through the gap, the defect's charge goes from +1 to 0, then −1, then −2. (+1/0) lies 0.26 eV above the valence-band top and 7.50 eV below the conduction-band bottom. (0/−1) lies 2.69 eV above the valence-band top and 5.07 eV below the conduction-band bottom. (−1/−2) lies 3.40 eV above the valence-band top and 4.36 eV below the conduction-band bottom.", "Counting from the valence-band top, the study from r²SCAN's energies, in the same gap, has (+1/0) at 0.42 eV; (0/−1) at 2.56 eV; (−1/−2) at 3.53 eV.", "At a charge of −2, it has 2 B at 1.43 Å. At a charge of −1, with one unpaired electron and 71% of the atoms' spin on one O, it has 2 B at 1.54 to 1.57 Å. At a charge of 0, it has 1 B at 1.42 Å and 1 O at 1.47 Å. At a charge of +1, with one unpaired electron and 88% of the atoms' spin on two O, it has 1 O at 1.35 Å and 1 B at 1.49 Å.", "At a charge of +1, HSE06 leaves a force of 1.5 eV/Å, net of any in the perfect cell, on an atom, so that state might gain up to some tenths of an eV by relaxing.", "In the study in r²SCAN, the last hole at a charge of +1 is bound hardly more deeply, if at all, than one that traps itself in the perfect crystal, which gains 0.89 eV with its self-interaction avoided. So it may belong or pass to the host, and that charge may not be stable. HSE06 often makes so wide a gap too narrow, by a few tenths of an eV or, in the widest, by over 2 eV, so levels may lie further from one edge or both than is given, and one just inside the true gap may be missed."]}, "run_times": {"this_property": ["Our DFT code, r²SCAN single point (25 atoms, 54 k-points): 15 s on 4 vCPUs (AMD EPYC).", "Our DFT code, HSE06 single point (25 atoms, 3×3×3 k-mesh): 25 s on 16 vCPUs (AMD EPYC).", "Our DFT code, r²SCAN single point with band energies (25 atoms, 80 k-points, bands at 4 k-points): 16 s on 4 vCPUs (AMD EPYC).", "Our DFT code, r²SCAN DFPT Γ-point phonons, permittivity and Born charges with their ground state (25 atoms, 54 k-points, further k-points of its own for the field's response): 46 s on 16 vCPUs (AMD EPYC).", "pydefect, finite-size charge corrections, 20 runs: 2 to 3 s each on 4 vCPUs, summing to 44 s.", "Its runs, timed or not, include those on the perfect crystal, and the semilocal search for the defect's structures."]}}